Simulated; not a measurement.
{"property": "core-level binding energies and their shifts (XPS)", "surface": "α-cristobalite SiO₂(101) with 4.9 single silanols per nm²", "species": "What this step leaves on the surface.", "step": "Co-reactant's ligand exchange, on α-cristobalite SiO₂(101) with 4.9 single silanols per nm²: first Ni(acac)₂ binds at O–H and loses acac as Hacac; and in this step N₂H₄ replaces the grafted group's acac with NHNH₂, releasing Hacac", "equation": "O–Ni(acac)* + N₂H₄ → O–Ni(NHNH₂)* + Hacac", "notation": "A star marks what is bound to the surface. The atoms before a grafted atom count the surface's hydrogens that its ligands have taken, and it may be bonded to more. acac is acetylacetonato.", "molecules": ["Ni(acac)₂, bis(acetylacetonato)nickel", "N₂H₄, hydrazine", "Hacac, acetylacetone (enol)"], "structure_from": "r²SCAN+rVV10 in our DFT code relaxed it, after a search with a learned potential. Nothing here shows that the step occurs, and the product may have lower forms.", "series": ["Core levels after a step on α-cristobalite SiO₂(101) with 4.9 single silanols per nm²: first M(acac)₂ binds at O–H and loses acac as Hacac; and in this step N₂H₄ replaces the grafted group's acac with NHNH₂, releasing Hacac, changing the central atom M", "Core levels after a step on α-cristobalite SiO₂(101) with 4.9 single silanols per nm²: first NiL₂ binds at O–H and loses L as HL; and in this step N₂H₄ replaces the grafted group's L with NHNH₂, releasing HL, changing the ligand L", "Core levels after a step on α-cristobalite SiO₂(101) with 4.9 single silanols per nm²: first Ni(acac)₂ binds at O–H and loses acac as Hacac; and in this step HY replaces the grafted group's acac with Y, releasing Hacac, changing the molecule HY"], "slab": "The slab was cut from the bulk crystal, with two sheets of tetrahedra. Its lowest layers are held at the bulk's places, and their cut bonds are capped with H. Its top was annealed with the learned potential PET-MAD-S 1.6, and r²SCAN+rVV10 then chose among several forms. Here its cell has 64 O, 32 Si, 18 H, Ni and 2 N in all, on 1.63 nm², which makes 0.61 of the added species per nm².", "definition": "A binding energy is the energy that takes one electron out of that atom's core shell, with the other electrons relaxed and the nuclei held, as in the main line of an X-ray photoelectron spectrum (XPS). It counts from the clean face's vacuum level, with the substrate's own lines held where they are on the clean face, as spectra are aligned in practice. A measured spectrum counts from the sample's Fermi level, and so lies several eV lower, so it's the distances between the lines here, the substrate's included, that compare with one. A shift is this line less the other, so that a positive one is a higher binding energy. Its initial-state part is the change in the depth of the shell's Kohn–Sham level without a hole, and its final-state part is the rest, which is negative where the hole is better screened. Satellites, multiplets and vibrations are left out.", "method": "Plane-wave PAW DFT in VASP 6.6.1, in r²SCAN, HSE06 and PBEsol, all on that one structure, with a cutoff of 450 eV, real-space projectors, Gaussian smearing of 0.05 eV, the Γ point, and the Coulomb kernel cut off across the vacuum. The PAW files are O, Si_GW, H, Ni and N_GW. Each energy is the difference of two self-consistent total energies, with and without the hole (ΔSCF). The hole is spherical and has no spin, and the rest of the core is frozen. The runs have no spin. The electron leaves the slab. Our own classical correction turns the thin slab, with a hole in every cell, into a thick solid with one hole. It treats the hole as a charge in a layered dielectric (after Komsa and Pasquarello, Phys. Rev. Lett. 110, 095505, 2013), whose permittivity is the slab's own answer to a field in r²SCAN. With a hole the bands' fillings are held, with few or no empty bands, so VASP's warnings of too few bands and of their order are expected. The energy is minimised until a step gains under 3 meV, or for at most 16 steps (twice, if those still gain over 30), in PBEsol from the ground state's orbitals, and then in each other functional from the last one's. That aims at the state which grows out of the ground state, though where the hole pulls an empty level down, electrons can drift into it. Charges are Bader's, from critic2, and count the hole's own. They're only a rough guide to a shift, since a hole makes its atom's basin swell, and the border between two atoms of one element moves easily. So a species' gain of Bader electrons overstates what the hole draws from the slab, most of all where its atom is bonded to the surface. A bond here is a distance within about 0.4 Å of the sum of two covalent radii.", "scale": "The calculation gives only differences, so each functional is made to match one measured line of each element, which no shift depends on: Ni 2p3/2 at 852.8 eV from the Fermi level in NiAl (as given by Hsu et al., 1988), with HSE06 made to match r²SCAN on Ni(CO)4 gas instead; N 1s at 405.52 eV in NH3 gas (as given by Jana and Herbert, 2023); O 1s at 539.9 eV in H2O gas (as given by Ozaki et al., 2016); Si 2p3/2 at 107.1 eV in SiH4 gas (our estimate from the 107.3 eV that Ozaki et al., 2016 give for Si 2p, which we take for the doublet's centre). ", "known_errors": "Our lab check was on OH, water and small molecules on oxides, half of them on TiO₂. r²SCAN missed 14 measured shifts between two lines of one element in one sample by 0.30 eV on average, or 11% of their mean size (HSE06 by 0.31 eV and PBEsol by 0.29 eV), and by 1.1 at most, and had the right sign in 14 of the 14 of 0.2 eV or more. It missed 4 distances between lines of unlike elements by 0.34 eV on average, or 0.16% (HSE06 by 0.26 eV and PBEsol by 0.53 eV), and by 0.5 at most. That met our own marks. It had no case like this one, with such a species on this sort of substrate, so these values' errors may be larger. A transition metal's own line in a compound is less sure: r²SCAN missed 6 measured shifts of Ti, Cr, Fe and Co between gases by 0.45 eV on average, or 18% (HSE06 by 0.30 eV). The scale of Ni is set in a metallic crystal, and carries over to other materials less well. On such scales r²SCAN's binding energies of gases were off from measurements by -0.1 to +0.1 eV for Sn, -1.2 to -0.3 eV for Ti, -1.1 to -0.3 eV for Cr, +0.3 to +0.4 eV for Fe and +0.2 to +0.9 eV for Co (at most 0.3%), and no other element was tested. A distance between such a line and another element's has that error too, and shifts between like compounds should be surer. On the molecules by which we chose the PAW files, r²SCAN's shifts differed on average from those of all-electron PySCF, whose whole core relaxes, by 0.08 eV for Ni (8%; 3 molecules; 0.23 eV in the final-state part alone), 0.04 eV for N (1%; 8 molecules; 0.02 eV in the final-state part alone), 0.03 eV for O (2%; 8 molecules; 0.05 eV in the final-state part alone) and 0.18 eV for Si (7%; 6 molecules; 0.11 eV in the final-state part alone). In tests on a few insulators and semiconductors, a line moved by 0.03 eV on average and 0.16 at most with the holes twice as far apart, at the same coverage (21 holes, in PBEsol); by 0.03 eV on average and 0.10 at most with a thicker slab (9 holes, in PBEsol); by 0.01 eV on average and 0.08 at most with a finer k-mesh (15 holes, in PBEsol); by 0.03 eV on average and 0.13 at most with a cutoff of 600 eV and exact projectors (9 holes, in r²SCAN). Between our thin slabs of one compound, the distance of the substrate's own lines from each other varies by up to about 0.4 eV (0.7 in SrTiO₃). No shift of a surface species from a free molecule was checked against measurements, and such a one also has the error of the face's vacuum level. The lines are for this coverage, and include the field of the species in the other cells. In three PBEsol tests outside metals, a quarter of the coverage moved a line by 0.14 to 0.37 eV, or 14 to 27% of the species' change to the vacuum level. A line also depends on its structure: bonds 0.02 Å shorter moved one molecule's Hf 4f by 0.22 eV.", "substrate": {"about": "Its own lines are of a hole on one atom near the clean slab's middle, which is only 4 Å under its outermost atoms, moved by their initial-state shifts to the mean of that element's atoms there.", "binding_energy_eV": {"Si 2p3/2": {"r²SCAN": 108.64, "HSE06": 108.69, "PBEsol": 108.4}, "O 1s": {"r²SCAN": 537.97, "HSE06": 537.95, "PBEsol": 537.94}}, "electronic_permittivity_in_the_slab's_middle_in_r²SCAN": 2.2, "change_of_the_vacuum_level_from_the_clean_face's_in_r²SCAN_eV": -0.94}, "lines": [{"line": "Ni 2p3/2", "atom": "Ni1", "which_is": "Ni in H3N2Ni, bonded to 2 N, and to 2 O of the surface", "atoms_like_it_with_itself": 1, "bond_lengths_ang": {"N": [1.81, 1.86], "surface O": [1.83, 1.99]}, "height_over_the_clean_face's_outermost_heavy_atom_ang": 0.7, "doubt": "Its energy was slow to settle, probably as electrons drifted into a level that the hole pulls down. So every functional's value may include some or all of that transfer, and a measured line may be split, or lie higher. The functionals differ by over 1 eV, which is far more than usual.", "binding_energy_eV": {"r²SCAN": 860.16, "HSE06": 861.17, "PBEsol": 859.83}, "shifts": [{"from": "free Ni(acac)2's Ni bonded to 4 O", "eV": {"r²SCAN": 0.37, "HSE06": 0.08, "PBEsol": 0.41}, "initial-state_part_in_r²SCAN_eV": 0.1, "final-state_part_in_r²SCAN_eV": 0.27}], "in_r²SCAN": {"bader_charge_without_and_with_the_hole_e": [0.86, 1.03], "species'_gain_of_bader_electrons_with_the_hole": 0.37, "correction_for_the_hole's_images_already_included_eV": 2.14}}, {"line": "N 1s", "atom": "N2", "which_is": "N in H3N2Ni, bonded to H, N and Ni", "atoms_like_it_with_itself": 1, "bond_lengths_ang": {"H": [1.02], "N": [1.41], "Ni": [1.81]}, "hydrogen_bonds": ["accepted from O, 1.68 Å from the H"], "height_over_the_clean_face's_outermost_heavy_atom_ang": 1.8, "binding_energy_eV": {"r²SCAN": 405.82, "HSE06": 405.75, "PBEsol": 406.03}, "shifts": [{"from": "free N2H4's N bonded to 2 H and N", "eV": {"r²SCAN": -0.14, "HSE06": -0.24, "PBEsol": 0.03}, "initial-state_part_in_r²SCAN_eV": 1.89, "final-state_part_in_r²SCAN_eV": -2.03}], "in_r²SCAN": {"bader_charge_without_and_with_the_hole_e": [-0.68, -0.76], "species'_gain_of_bader_electrons_with_the_hole": 0.31, "correction_for_the_hole's_images_already_included_eV": 2.19}}, {"line": "N 1s", "atom": "N3", "which_is": "N in H3N2Ni, bonded to 2 H, N and Ni", "atoms_like_it_with_itself": 1, "bond_lengths_ang": {"H": [1.02, 1.02], "N": [1.41], "Ni": [1.86]}, "height_over_the_clean_face's_outermost_heavy_atom_ang": 2.0, "binding_energy_eV": {"r²SCAN": 407.92, "HSE06": 407.9, "PBEsol": 408.01}, "shifts": [{"from": "free N2H4's N bonded to 2 H and N", "eV": {"r²SCAN": 1.97, "HSE06": 1.91, "PBEsol": 2.01}, "initial-state_part_in_r²SCAN_eV": 3.55, "final-state_part_in_r²SCAN_eV": -1.58}], "in_r²SCAN": {"bader_charge_without_and_with_the_hole_e": [-0.82, -0.97], "species'_gain_of_bader_electrons_with_the_hole": 0.26, "correction_for_the_hole's_images_already_included_eV": 2.21}}, {"line": "O 1s", "atom": "O4", "which_is": "surface O bonded to H and Si, and to Ni of the species", "atoms_like_it_with_itself": 1, "bond_lengths_ang": {"H": [0.97], "Si": [1.67], "species Ni": [1.99]}, "hydrogen_bonds": ["donated to O, 2.26 Å from the H"], "height_over_the_clean_face's_outermost_heavy_atom_ang": -0.1, "binding_energy_eV": {"r²SCAN": 539.47, "HSE06": 539.54, "PBEsol": 539.38}, "shifts": [{"from": "the substrate's own line", "eV": {"r²SCAN": 1.5, "HSE06": 1.58, "PBEsol": 1.44}, "initial-state_part_in_r²SCAN_eV": 1.34, "final-state_part_in_r²SCAN_eV": 0.16}], "in_r²SCAN": {"bader_charge_without_and_with_the_hole_e": [-1.45, -0.91], "correction_for_the_hole's_images_already_included_eV": 2.03}}, {"line": "O 1s", "atom": "O5", "which_is": "surface O bonded to Si, and to Ni of the species", "atoms_like_it_with_itself": 1, "bond_lengths_ang": {"Si": [1.57], "species Ni": [1.83]}, "height_over_the_clean_face's_outermost_heavy_atom_ang": -0.2, "binding_energy_eV": {"r²SCAN": 535.73, "HSE06": 535.67, "PBEsol": 535.84}, "shifts": [{"from": "the substrate's own line", "eV": {"r²SCAN": -2.24, "HSE06": -2.28, "PBEsol": -2.1}, "initial-state_part_in_r²SCAN_eV": -1.68, "final-state_part_in_r²SCAN_eV": -0.56}], "in_r²SCAN": {"bader_charge_without_and_with_the_hole_e": [-1.45, -0.83], "correction_for_the_hole's_images_already_included_eV": 2.03}}], "agreement_of_the_functionals": {"shifts_whose_sign_they_agree_on": 3, "shifts_whose_sign_they_disagree_on": 0, "other_shifts_within_0.1_eV_of_zero_in_one_or_more": 2, "their_mean_span": "0.20 eV, or 16% of the shifts' mean size"}, "clean_face's_top_atoms'_binding_energies_in_r²SCAN_eV": ["O bonded to H and Si, 0.3 Å deep: 538.52", "O bonded to 2 Si, 1.3 Å deep: 538.13", "O bonded to 2 Si, 1.9 Å deep: 538.04", "O bonded to 2 Si, 2.9 Å deep: 537.98"], "structure": {"about": "In Å, with z along the outward normal. The atoms with lines are numbered, and the rest of the species and the slab's nearest atoms follow.", "cell_ang": [[12.857, 0.0, 0.0], [-2.052, 12.692, 0.0], [0.0, 0.0, 22.0]], "atoms": ["Ni1 0.00 0.00 0.00", "N2 -0.92 1.14 1.07", "N3 0.47 1.25 1.29", "O4 1.69 -0.68 -0.81", "O5 -1.28 -0.94 -0.91", "H -1.34 0.63 1.85", "H 0.81 0.97 2.21", "H 0.84 2.16 1.02", "H 1.78 -1.64 -0.84", "Si -1.61 -1.47 -2.35", "Si 2.12 0.14 -2.21", "H -1.64 2.20 -0.02", "O 0.87 1.08 -2.53", "O 2.35 -1.00 -3.32", "O -0.83 -2.86 -2.67", "O -1.15 -0.40 -3.52", "O -2.13 2.81 -0.63", "O -3.18 -1.85 -2.64", "O 3.43 1.07 -2.01", "O 2.23 -3.85 -1.06", "Si -0.39 1.02 -3.56", "H 3.13 -3.87 -0.71", "O 4.51 -2.17 -2.46"]}, "run_times": ["the ground state of a slab in VASP, in PBEsol and then r²SCAN and then HSE06, with its answer to a field (117 atoms): 1,284 s on 16 vCPUs (Intel Xeon).", "a core hole of a slab in VASP, in PBEsol and then r²SCAN and then HSE06, 5 runs (117 atoms): 676 to 1,149 s each on 16 vCPUs (AMD EPYC)."]}